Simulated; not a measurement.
{"formula": "MgHgS2", "space_group": "R3m", "property": "surface energy and band edges", "of": {"face": "(1 0 -1 4)", "terminations": ["half a plane of MgHg, with S at 1.40 Å beneath it as cut", "half a plane of MgHg, with S at 1.39 Å beneath it as cut"]}, "method": {"name": "r²SCAN on a slab, with HSE06 for the band edges that are marked so", "program": "dft", "known_error": "In our tests on ten faces, ionisation energies were on average 0.4 eV off in HSE06 and 0.8 in r²SCAN, and up to 1.1 and 1.7 too low (MgO), and seven faces' affinities 0.3 and 0.4 eV off on average, and up to 0.9 and 1.2; the surface energy is untested."}, "notes": ["The cut leaves half of one plane on each side, and a face that ends in a whole plane can have very different values.", "The cut breaks 6.0 Hg–S (2.55 to 2.56 Å) and 6.0 Mg–S (2.45 to 2.47 Å) bonds per nm², for the two new faces together.", "The slab's two sides differ, so its energy and stress are their means, and any pair of numbers is in the order of the terminations.", "The slab is bare and stoichiometric. A learned potential (PET-OMat) chose its cut and starting positions, from which r²SCAN relaxed it, with its middle held. A reconstruction may have been missed.", "The values leave out spin–orbit coupling."], "caution": "Some of these results are doubtful; see the notes after them.", "structure": {"cell": {"a": 4.107, "c": 19.958}, "sites": [["Mg", "3a", 0, 0, 0], ["Hg", "3a", 0, 0, 0.4967], ["S", "3a", 0, 0, 0.3685], ["S", "3a", 0, 0, 0.8772]], "relaxed_in": "r²SCAN", "starting_structure": "a calculated one from the Alexandria database", "slab": {"atoms": 56, "thickness_A": 20.3, "surface_cell": {"a": 8.17, "b": 8.21, "gamma": 90.0}}}, "values": {"mean_surface_energy_J_per_m2": 0.56, "ionisation_energy_eV": [6.5, 6.43], "electron_affinity_eV": [5.37, 5.3], "ionisation_energy_hse06_eV": [6.85, 6.77], "electron_affinity_hse06_eV": [5.16, 5.08], "mean_tensile_surface_stress_averaged_over_directions_N_per_m": -0.7, "outer_atoms_move_out_from_slab_middle_A": [{"Mg": -2.47, "Hg": -0.97}, {"Mg": -2.55, "Hg": -0.99}]}, "ground_state": {"method": "r²SCAN", "program": "dft", "energy_above_hull_meV_per_atom": 40, "magnetic_order": "none"}, "notes_on_the_results": {"notes": ["Relaxing forms new Mg–S bonds of 2.57 Å in place of severed ones.", "It moves Mg atoms by up to 2.5 Å, so the values are of a face that has rearranged, and may no longer end as it was cut.", "The surface stress isn't converged with thickness: a thinner slab gives -0.2 N/m.", "The remaining notes are on the crystal's structure and ground state.", "Another structure of this formula, one from Alexandria in space group Pna2_1, lies 5 meV per atom below the crystal.", "Without spin–orbit coupling, a narrow gap in r²SCAN of a compound of Sb, Te, Hg or Tl can be too wide as well as too narrow."]}, "run_times": {"this_property": ["The learned potential PET-OMat, first guess at the structure, which DFT may not use (4 atoms): 12 s on 4 vCPUs (AMD EPYC).", "The learned potential PET-OMat, screening and relaxations of candidate slabs, 4 runs (at most 128 atoms): from 27 s (1 face) to 3.4 min (12 faces) on 16 vCPUs (AMD EPYC), summing to 5.8 min.", "r²SCAN relaxation in a fixed cell, 8 runs (cell with vacuum): from 22 s (28 atoms, 8 k-points, 4 steps) to 95 s (56 atoms, 4 k-points, 17 steps) on 16 vCPUs (AMD EPYC), summing to 5.5 min.", "r²SCAN single point, 11 runs: from 5 s (4 atoms, 108 k-points) to 64 s (4 atoms, 2,100 k-points) on 4 vCPUs (AMD EPYC), summing to 5.2 min.", "r²SCAN single point, 13 runs (cell with vacuum): from 14 s (40 atoms, 4 k-points) to 1.7 min (32 atoms, 84 k-points) on 16 vCPUs, summing to 8.1 min.", "r²SCAN single point with band energies, 4 runs (cell with vacuum): from 51 s (40 atoms, 9 k-points, bands at 20 k-points) to 1.7 min (56 atoms, 9 k-points, bands at 20 k-points) on 16 vCPUs (AMD EPYC), summing to 4.7 min.", "r²SCAN single point with band energies, 2 runs (4 atoms, bands at 1 k-point): 5 s (108 k-points) and 6 s (196 k-points) on 4 vCPUs (AMD EPYC).", "HSE06 single point (4 atoms, 196 k-points): 9 s on 16 vCPUs (AMD EPYC).", "HSE06 single point, 4 runs (cell with vacuum): from 27 s (28 atoms, 4 k-points) to 81 s (40 atoms, 4 k-points) on 16 vCPUs (AMD EPYC), summing to 3.6 min.", "Together these used 7.8 vCPU-hours.", "These runs were for 6 cuts of its faces together."]}}